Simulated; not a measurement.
{"reaction": "BMe2(NEt2) → BMe2(NHEt) + C2H4", "what": "Loss of an alkene from NEt2 in (diethylamino)dimethylborane, in the gas", "ligands": {"Me": "methyl", "NEt2": "diethylamido", "NHEt": "ethylamido"}, "about": "Each species is calculated as one uncharged molecule in vacuum, in its lowest form found, whatever its form in a real solid, liquid or vapour. Molecules are chosen to fill series, and some have never been made.", "series": ["Loss of an alkene from NEt2 in MMe2(NEt2), in the gas", "Loss of an alkene from X in BMe2X, in the gas", "Loss of an alkene from NEt2 in B(NEt2)Z2, in the gas"], "method": {"program": "The DFT code, in Gaussian basis sets, with all electrons and scalar relativity (X2C).", "structures": "Shapes, conformers and spins were searched with the learned potential OrbMol-v2. The lowest few of each spin were then relaxed in PBE0-D3(BJ), which also gave the harmonic vibrations. That used x2c-TZVPPall on C and H, and the energies' basis on other atoms.", "energies": "Single points on those structures, each with a search for lower electronic states, in x2c-TZVPPall (quadruple zeta from K on) with added diffuse functions, and with no counterpoise correction. Open shells are unrestricted, and so is a singlet where that lowers it. Each species has the spin that is lowest in ωB97M-V, which is the main method. ωB97M(2) is a double hybrid.", "CCSD(T)": "On restricted Hartree–Fock orbitals, in x2c-TZVPPall, plus MP2's change on going to x2c-QZVPPall with added diffuse functions. Hf to Hg instead have cc-pwCVTZ-PP and cc-pwCVQZ-PP, with core potentials. The valence is correlated, with any shells just under it, and the rest is frozen. It isn't extrapolated to a complete basis.", "thermal_terms": "An ideal gas at 1 bar, of rigid rotors with PBE0-D3(BJ)'s unscaled harmonic vibrations. The entropy of modes under about 100 cm⁻¹ is damped by Grimme's formula. Only one conformer counts, so entropies and free energies of floppy molecules are rough. All the methods share these terms, and the spin–orbit shift.", "charges_and_bond_orders": "Intrinsic charges and spin populations come from the DFT code's own form of intrinsic atomic orbitals, and bond orders are Wiberg–Mayer indices in similar orbitals.", "spin_orbit_coupling": "Only degenerate radicals' first-order lowering is counted, from their PBE0 orbitals, or for a free atom from the DFT code's built-in PBE atom."}, "check_against_measurements": "This kind of step is unchecked, as the check had no such case. On 16 measured enthalpies of reductive elimination (of H2, CH4, SiH4 or a halogen, mostly from groups 13 and 14), ωB97M-V is off by a mean of 11 kJ/mol (3.7%), and passes the marks that were set beforehand.", "check_of_the_search": "Of 139 random reactions that were searched again, with 2.5 times the effort and other random starts, 0 of 263 species and 2 of 32 saddles came out over 4 kJ/mol lower. The largest fall in a barrier was 41 kJ/mol (13%). The reaction enthalpies moved by a mean of 0.1 kJ/mol (0.04%). That leaves out 1 whose repeat hadn't ended.", "products_less_reactants": {"enthalpy_at_298_K_kJ_per_mol": {"ωB97M-V": 73.2, "PBE0-D3(BJ)": 84.3, "r²SCAN-D4": 75.8, "ωB97M(2)": 75.7, "CCSD(T)": 71.5}, "agreement": "The 5 values agree on its sign. They span 13 kJ/mol, or 18% of ωB97M-V's.", "its_parts_kJ_per_mol": {"ωB97M-V electronic energy": 83.8, "spin–orbit shift": 0.0, "PBE0-D3(BJ) zero-point energy": -14.3, "heating to 298 K": 3.7}, "PBE0-D3(BJ)_entropy_at_298_K_J_per_mol_K": 173, "ωB97M-V_Gibbs_energy_at_1_bar_kJ_per_mol": {"298 K": 22, "500 K": -14, "700 K": -49}, "D3(BJ)_dispersion's_part_of_PBE0's_value_kJ_per_mol": 13.9}, "barrier": {"path": "One step, in the reactant's spin, in which a hydrogen moves from the alkyl group's second carbon to the ligand's donor atom, whose bond to that group breaks. No other mechanism was searched, and one may be faster.", "search": "It's the lowest found in 32 tries with the learned potential OrbMol-v2, refined in PBE0-D3(BJ). Only the potential's own saddle, which lies close by, was followed downhill to both sides.", "check_against_measurements": "This kind of step is unchecked, as the check had no such case. A check on 9 measured activation energies (of β-hydride elimination from alkyls of B, Al and Ga, and of the decay of SiH4, Si2H6 and GeH4) missed its marks, as only 5 gave a saddle in PBE0. With ωB97M-V added for such saddles, 9 of the same cases give one, and ωB97M-V is off by a mean of 10 kJ/mol (6.3%), and most on Si2H6, whose saddle lies under its products. Its changes between like molecules are 83% off, and too few are clear for a verdict.", "from_the_separate_reactants_to_the_saddle_without_tunnelling": {"enthalpy_at_298_K_kJ_per_mol": {"ωB97M-V": 341.8, "PBE0-D3(BJ)": 338.9, "r²SCAN-D4": 330.4, "ωB97M(2)": 347.1, "CCSD(T)": 347.1}, "agreement": "The 5 values agree on its sign. They span 17 kJ/mol, or 5% of ωB97M-V's.", "its_parts_kJ_per_mol": {"ωB97M-V electronic energy": 362.1, "spin–orbit shift": 0.0, "PBE0-D3(BJ) zero-point energy": -20.3, "heating to 298 K": -0.1}, "PBE0-D3(BJ)_entropy_at_298_K_J_per_mol_K": 0, "ωB97M-V_Gibbs_energy_at_1_bar_kJ_per_mol": {"298 K": 342, "500 K": 341, "700 K": 339}, "D3(BJ)_dispersion's_part_of_PBE0's_value_kJ_per_mol": -2.2}, "saddle_in_PBE0-D3(BJ)": {"imaginary_wavenumber_cm⁻¹": 1020, "breaking": [{"bond": "C–H", "length_Å": 1.784, "order": 0.21}, {"bond": "N–C", "length_Å": 1.693, "order": 0.67}], "forming": [{"bond": "N–H", "length_Å": 1.114, "order": 0.58}], "moving_hydrogen's_intrinsic_charge_e": 0.33, "centre's_intrinsic_charge_e": 0.44, "atoms_Å": "B 0.000 0.000 0.000; C -0.202 1.077 1.111; H -0.229 2.097 0.724; H -1.176 0.902 1.588; H 0.547 1.004 1.901; C 0.837 -1.289 0.285; H 0.675 -1.648 1.304; H 1.894 -0.989 0.250; H 0.716 -2.120 -0.410; C -1.640 -1.758 -2.179; C -0.553 -0.727 -2.398; N -0.527 0.297 -1.351; C -1.757 1.449 -1.511; C -1.045 2.624 -1.970; H -1.494 -2.296 -1.241; H -2.627 -1.294 -2.148; H -1.638 -2.488 -2.990; H 0.424 -1.209 -2.455; H -0.704 -0.203 -3.348; H -2.414 0.959 -2.230; H -2.216 1.450 -0.524; H -1.275 2.962 -2.974; H 0.007 1.205 -1.713; H -0.935 3.433 -1.254"}}, "rates": {"method": "Transition-state theory for this one path, with no tunnelling or recrossing. It's capped where the step or its reverse would outrun the collisions of hard spheres 5 Å across. It's the forward rate alone, in the high-pressure limit, so a small molecule at a reactor's pressure can be far slower, and a surface far faster. The rates aren't checked against measurements, and an error of 10 kJ/mol changes one 8-fold at 300 °C. The methods share their entropies, whose error can be tenfold too, and isn't in the spread.", "200 °C": {"log10_of_the_rate_per_s": {"ωB97M-V": -24.6, "PBE0-D3(BJ)": -24.3, "r²SCAN-D4": -23.4, "ωB97M(2)": -25.2, "CCSD(T)": -25.2}, "spread_across_methods_in_powers_of_ten": 1.8, "in_ωB97M-V": {"set_by": "the saddle", "ΔH_kJ_per_mol": 343, "log10_of_the_prefactor_of_exp(−ΔH/RT)_per_s": 13.2}}, "300 °C": {"log10_of_the_rate_per_s": {"ωB97M-V": -17.9, "PBE0-D3(BJ)": -17.7, "r²SCAN-D4": -16.9, "ωB97M(2)": -18.4, "CCSD(T)": -18.4}, "spread_across_methods_in_powers_of_ten": 1.5, "in_ωB97M-V": {"set_by": "the saddle", "ΔH_kJ_per_mol": 343, "log10_of_the_prefactor_of_exp(−ΔH/RT)_per_s": 13.3}}, "400 °C": {"log10_of_the_rate_per_s": {"ωB97M-V": -13.2, "PBE0-D3(BJ)": -13.0, "r²SCAN-D4": -12.3, "ωB97M(2)": -13.6, "CCSD(T)": -13.6}, "spread_across_methods_in_powers_of_ten": 1.3, "in_ωB97M-V": {"set_by": "the saddle", "ΔH_kJ_per_mol": 343, "log10_of_the_prefactor_of_exp(−ΔH/RT)_per_s": 13.4}}}, "species": [{"species": "BMe2(NEt2)", "name": "(diethylamino)dimethylborane", "formula": "C6H16BN", "spin": "singlet", "starts_relaxed": {"by the learned potential": 32, "by DFT, until clearly higher": 2}, "in_PBE0-D3(BJ)": {"bonds_to_the_centre": [{"ligand": "Me", "count": 2, "distances_Å": {"B–C": 1.583}, "bond_order": 1.0, "relaxed_force_constant_N_per_m": 347, "ligand's_intrinsic_charge_e": -0.16}, {"ligand": "NEt2", "count": 1, "distances_Å": {"B–N": 1.403}, "bond_order": 1.35, "relaxed_force_constant_N_per_m": 617, "ligand's_intrinsic_charge_e": 0.0}], "angles_degrees": {"C–B–C": [118], "C–B–N": [121]}, "centre's_charge_e": {"intrinsic": 0.31, "Bader": 2.05}, "dipole_moment_D": 1.31, "highest_filled_level_eV": -6.83, "orbital_gap_eV": 6.63, "zero_point_energy_kJ_per_mol": 573.0, "entropy_at_298_K_J_per_mol_K": 427, "strongest_harmonic_infrared_bands_[cm⁻¹,km/mol]": [[1342, 96], [1533, 157], [3048, 75], [3126, 130], [3132, 70]], "atoms_Å": "B 0.000 0.000 0.000; C -0.399 0.858 1.269; H -1.142 0.310 1.861; H 0.461 1.001 1.929; H -0.824 1.840 1.057; C 1.173 -1.051 0.152; H 1.146 -1.894 -0.540; H 1.203 -1.454 1.168; H 2.136 -0.546 0.005; C -1.178 -1.826 -2.609; C -0.333 -0.577 -2.425; N -0.670 0.166 -1.222; C -1.771 1.097 -1.406; C -1.327 2.443 -1.953; H -1.015 -2.520 -1.783; H -2.242 -1.584 -2.637; H -0.925 -2.334 -3.541; H 0.723 -0.844 -2.395; H -0.455 0.082 -3.291; H -2.504 0.646 -2.084; H -2.285 1.235 -0.455; H -0.805 2.331 -2.905; H -0.645 2.931 -1.254; H -2.183 3.100 -2.115"}}, {"species": "BMe2(NHEt)", "name": "(ethylamino)dimethylborane", "formula": "C4H12BN", "spin": "singlet", "starts_relaxed": {"by the learned potential": 32, "by DFT, until clearly higher": 1}, "in_PBE0-D3(BJ)": {"bonds_to_the_centre": [{"ligand": "Me", "count": 2, "distances_Å": {"B–C": 1.577}, "bond_order": 1.0, "relaxed_force_constant_N_per_m": 362, "ligand's_intrinsic_charge_e": -0.16}, {"ligand": "NHEt", "count": 1, "distances_Å": {"B–N": 1.399}, "bond_order": 1.37, "relaxed_force_constant_N_per_m": 631, "ligand's_intrinsic_charge_e": -0.02}], "angles_degrees": {"C–B–C": [121], "C–B–N": [119, 121]}, "centre's_charge_e": {"intrinsic": 0.34, "Bader": 2.06}, "dipole_moment_D": 1.33, "highest_filled_level_eV": -7.32, "orbital_gap_eV": 7.1, "zero_point_energy_kJ_per_mol": 424.5, "entropy_at_298_K_J_per_mol_K": 381, "strongest_harmonic_infrared_bands_[cm⁻¹,km/mol]": [[1337, 95], [1360, 94], [1550, 197], [3029, 62], [3125, 99]], "atoms_Å": "B 0.000 0.000 0.000; C 0.530 -1.077 -1.023; H 1.402 -1.639 -0.677; H 0.794 -0.601 -1.973; H -0.258 -1.798 -1.265; C -1.292 0.853 -0.325; H -1.589 0.766 -1.371; H -1.173 1.916 -0.101; H -2.141 0.506 0.275; C 1.452 2.180 2.428; C 0.396 1.098 2.279; N 0.686 0.175 1.207; H 2.434 1.743 2.625; H 1.527 2.771 1.513; H 1.212 2.850 3.256; H 0.296 0.552 3.224; H -0.576 1.552 2.082; H 1.506 -0.387 1.372"}}, {"species": "C2H4", "name": "ethylene", "formula": "C2H4", "smiles": "C=C", "spin": "singlet"}], "run_times": ["search over shapes, conformers and spins, with the learned potential OrbMol-v2, 3 runs (6 to 24 atoms): 14 to 123 s each on 4 vCPUs (AMD EPYC).", "PBE0-D3(BJ) relaxations and vibrations, in the DFT code, 2 runs (18 to 24 atoms): 79 to 97 s each on 8 vCPUs (AMD EPYC).", "single points in four functionals, with PBE0's charges and bond orders, in the DFT code, 3 runs (18 to 24 atoms): 61 to 131 s each on 8 vCPUs (AMD EPYC).", "PBE0-D3(BJ) relaxations and vibrations, in the DFT code (6 atoms): 10 s on 4 vCPUs (AMD EPYC).", "single points in four functionals, with PBE0's charges and bond orders, in the DFT code (6 atoms): 17 s on 4 vCPUs (AMD EPYC).", "CCSD(T) in a triple-zeta basis, and MP2 in a quadruple-zeta one, in the DFT code, 2 runs (24 atoms): 284 to 308 s each on 32 vCPUs (AMD EPYC).", "CCSD(T) in a triple-zeta basis, and MP2 in a quadruple-zeta one, in the DFT code (18 atoms): 114 s on 16 vCPUs (AMD EPYC).", "CCSD(T) in a triple-zeta basis, and MP2 in a quadruple-zeta one, in the DFT code (6 atoms): 5 s on 4 vCPUs (AMD EPYC).", "search for the saddle point, with the learned potential OrbMol-v2 (24 atoms): 492 s on 4 vCPUs (AMD EPYC).", "PBE0-D3(BJ) saddle search and vibrations, in the DFT code (24 atoms): 164 s on 8 vCPUs (AMD EPYC)."]}